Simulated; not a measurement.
{"formula": "BaSr2CaSb2O", "space_group": "I4mm", "property": "piezoelectric response", "method": {"name": "r²SCAN+rVV10, from the Berry phases and stresses of strained cells, the Born charges and the vibrations at Γ, at 0 K, with the response to a field in r²SCAN", "program": "dft", "known_error": "In our tests of r²SCAN on three crystals like wurtzite, d₃₃ was 2 to 20% from the measured one, and a soft crystal's coefficients, or those whose electrons' and atoms' parts largely cancel, can be much further off."}, "notes": ["The coefficients are the independent ones of one domain, in Voigt's notation, with x along a and y in the plane of a and b. e is for a held strain, and d for a free crystal. Both change sign in the inverted crystal.", "The values leave out spin–orbit coupling.", "The remaining notes are on the crystal's structure and ground state.", "The gap in r²SCAN+rVV10 is typically 20 to 30% too narrow, by our tests.", "With spin–orbit coupling a gap in r²SCAN+rVV10 is usually too narrow, so it needn't be nearer the real one than the gap without."], "values": {"largest_longitudinal_e_C_per_m2": 1.08, "largest_longitudinal_d_pC_per_N": 26.8, "largest_shear_d_pC_per_N": 29.4, "size_of_hydrostatic_d_pC_per_N": 13.2, "largest_longitudinal_g_mV_m_per_N": 173, "largest_thickness_coupling_k2_percent": 15.3, "largest_shear_thickness_coupling_k2_percent": 10.9, "largest_clamped_film_e31f_C_per_m2": 0.74, "largest_harvesting_figure_GPa": 3.5, "e_C_per_m2": {"e15": 0.34, "e31": 0.12, "e33": -1.08}, "d_pC_per_N": {"d15": 16.1, "d31": 6.8, "d33": -26.8}, "elastic_constants_GPa": {"C11": 86.8, "C12": 22.7, "C13": 23.3, "C33": 52.2, "C44": 21.3, "C66": 35.6}}, "structure": {"cell": {"a": 4.958, "c": 17.539}, "sites": [["Ba", "2a", 0, 0, 0], ["Sr", "4b", 0, 0.5, 0.182], ["Ca", "2a", 0, 0, 0.336], ["Sb", "2a", 0, 0, 0.5421], ["Sb", "2a", 0, 0, 0.8123], ["O", "2a", 0, 0, 0.2039]], "relaxed_in": "r²SCAN+rVV10", "starting_structure": "a calculated one from the Open Quantum Materials Database"}, "ground_state": {"method": "r²SCAN+rVV10", "program": "dft", "energy_above_hull_meV_per_atom": 80, "magnetic_order": "none"}, "notes_on_the_results": {"notes": ["The longitudinal e is largest in size along c, at −1.08 C/m². Of that, +0.08 comes from the electrons with the atoms held, and −1.16 from the atoms' shifts.", "A plate's most nearly longitudinal thickness vibration has a coupling k² of up to 15.3%, with the plate's normal along c. Along it, the static permittivity with the cell held is 14.0, and the stiffness against stretching is 52 GPa. A shear thickness vibration's k² is up to 10.9%, with the normal along (x, y, z) = (0.50, 0.00, 0.86). Its motion is along (x, y, z) = (0.79, 0.00, −0.61), with an e of 0.60 C/m² in size and a stiffness at zero field of 21.6 GPa. The static permittivity along that normal is 15.4.", "In a film that its substrate holds in the plane, the transverse coefficient e₃₁,f, which is the charge on its faces for a stretch in the plane, is up to 0.74 C/m² in size, with the film's normal along any direction 55° from c. With that normal, e₃₁,f is −0.74 C/m² for a stretch along (x, y, z) = (−0.58, 0.00, 0.82) if the normal lies between x and z, against +0.07 for one across that. Of the −0.74, +0.06 comes from the electrons with the atoms held, and −0.80 from the atoms' shifts. The harvesting figure e₃₁,f²/ε is up to 3.5 GPa, with the normal along any direction 54° from c, where the film's relative permittivity is 17.8.", "In size, the largest longitudinal d is 26.8 pC/N, along c. The largest voltage coefficient g of a plate with electrodes on its faces, which is d over the free crystal's permittivity, both along its normal, is 173 mV m/N, along c. The largest shear coefficient of any cut is 29.4 pC/N in size, with the field along any direction 32° from c, and the shear in a plane that contains the field. The hydrostatic coefficient, which is the polarisation that an equal pressure on all sides gives, is 13.2 pC/N in size. For a field along the polar axis, in whichever sense gives the larger result, the least of the three principal strain coefficients is −6.8 pC/N."]}, "run_times": {"this_property": ["r²SCAN+rVV10 finite-difference Γ-point phonons with their ground state (7 atoms, 100 k-points): 39 s on 16 vCPUs (Intel Xeon).", "r²SCAN DFPT permittivity and Born charges with their ground state (7 atoms, 100 k-points, 600-point k-mesh for the density and further k-points of its own for the field's response): 55 s on 16 vCPUs (AMD EPYC).", "r²SCAN+rVV10 single point with Berry-phase polarisation, 3 runs (7 atoms, 7×7×7 k-mesh): 24 to 29 s each on 4 vCPUs (Intel Xeon), summing to 81 s.", "r²SCAN+rVV10 single point with Berry-phase polarisation, 2 runs (7 atoms, 7×7×7 k-mesh): 12 to 18 s each on 16 vCPUs (Intel Xeon).", "Together these used 38 vCPU-minutes."]}}